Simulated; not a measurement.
{"formula": "Ti2VGa", "space_group": "Ama2", "property": "altermagnetism and spin splitting", "method": {"name": "r²SCAN", "program": "dft", "known_error": "Its classing of a given order agreed with a second analysis for all 137 antiferromagnets in our tests, so it is as sure as the calculated order and structure."}, "notes": ["In the calculated order, spins are opposed in half of the V–V pairs at 3.08 Å. The real crystal's pattern can be another.", "The remaining notes are on the crystal's structure and ground state.", "r²SCAN can give a metal moments that are too large, or that the real one lacks, and can choose the wrong order."], "caution": "The crystal's structure or ground state is in some doubt; see the notes after the results.", "structure": {"cell": {"a": 4.987, "b": 7.065, "c": 7.059}, "sites": [["Ti", "4a", 0, 0, 0], ["Ti", "4b", 0.25, 0.1264, 0.3824], ["V", "4b", 0.25, 0.3725, 0.1292], ["Ga", "4b", 0.25, 0.2487, 0.7534]], "relaxed_in": "r²SCAN", "starting_structure": "a calculated one from the Open Quantum Materials Database"}, "values": {"is_altermagnet": false, "largest_spin_moment_within_a_sphere_μB": 1.62, "best_other_order_less_best_altermagnet_meV_per_magnetic_atom": -80}, "ground_state": {"method": "r²SCAN", "program": "dft", "energy_above_hull_meV_per_atom": 42, "magnetic_order": "antiferromagnetic"}, "notes_on_the_results": {"notes": ["It isn't an altermagnet, since a translation takes one spin's atoms to the other's, which makes the two spins' bands the same at every k-point. Of the orders that were searched, the best altermagnet lies 80 meV per V higher. That compares the best order of each sort on the structure and k-points of the search's rougher runs, and so leaves out what each gains by relaxing.", "The remaining notes are on the crystal's structure and ground state.", "In its magnetic order, a distortion shifts atoms by up to 0.04 Å, which is averaged out in the structure that is given."]}}